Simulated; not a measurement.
{"formula": "LaNi5", "space_group": "P6/mmm", "property": "relaxed structure and ground state", "method": {"name": "optB88-vdW", "program": "VASP 6.6.1", "in_general": "The crystal is relaxed with density functional theory in VASP, a plane-wave PAW code, using optB88-vdW, a nonlocal van der Waals functional, with spin. DFT starts from a learned potential's guess (PET-MAD or PET-OMat) where that lies near the starting structure, and from the starting structure too where the guess goes far. A few collinear magnetic orders are tried wherever a moment survives, and the relaxation keeps the starting symmetry unless such an order lowers it. All this is at 0 K, for perfectly ordered crystals, without zero-point energy, spin–orbit coupling or a Hubbard U. VASP gives the energies, forces and stresses, and our own optimiser moves the atoms and the cell, with the stress corrected for the finite cutoff.", "caveats": ["This functional's exchange is a GGA's, which makes a magnetic insulator's gap far too narrow, or closes it. In our test rev-vdW-DF2 gave NiCl₂ 1.0 eV, where HSE06 gave 4.2."]}, "notes": ["This functional's exchange is a GGA's, which makes a magnetic insulator's gap far too narrow, or closes it. In our test rev-vdW-DF2 gave NiCl₂ 1.0 eV, where HSE06 gave 4.2."], "values": {"volume_Å3_per_atom": 14.31, "density_g_per_cm3": 8.36, "formation_energy_eV_per_atom": -0.32, "band_gap_eV": 0.0, "magnetic_order": "ferromagnetic", "net_spin_moment_μB_per_formula_unit": 1.36, "largest_atomic_spin_moment_μB": 0.35}, "structure": {"cell": {"a": 4.995, "c": 3.973}, "sites": [["La", "1a", 0, 0, 0], ["Ni", "2c", "1/3", "2/3", 0], ["Ni", "3g", 0.5, 0, 0.5]], "relaxed_in": "optB88-vdW", "starting_structure": "a measured one from the Crystallography Open Database", "before_relaxation": {"space_group": "P6/mmm", "cell": {"a": 5.013, "c": 3.987}, "sites": [["La", "1a", 0, 0, 0], ["Ni", "2c", "1/3", "2/3", 0], ["Ni", "3g", 0.5, 0, 0.5]]}}, "measured": ["Measured at an unlisted temperature: a = 5.013 Å and c = 3.987 Å (Kisi et al., Journal of Alloys and Compounds, 1992; COD 1000025). The relaxed volume is 1.1% smaller."], "notes_on_the_results": {"notes": ["Relaxed LaNi₅: space group P6/mmm, 6 atoms in the primitive cell, 14.31 Å³ per atom, 8.36 g/cm³", "Neighbours: La has 18 Ni (6 at 2.88 and 12 at 3.19 Å) and 2 La at 3.97 Å. Ni1 has 9 Ni (6 at 2.45 and 3 at 2.88 Å) and 3 La at 2.88 Å. Ni2 has 8 Ni (4 at 2.45 and 4 at 2.50 Å) and 4 La at 3.19 Å [icosahedron].", "Formation energy: −0.320 eV per atom, from double hcp La (space group P6_3/mmc) and ferromagnetic fcc Ni (space group Fm-3m).", "Magnetism: ferromagnetic, with a net moment of 1.36 μB per formula unit (μ₀M = 0.185 T). The moments within atomic spheres, whose radii are about 0.4 of each atom's shortest bond and so grow with it, are La −0.04, Ni1 0.26, Ni2 0.35 μB. DFT often gives a metal weak moments that the real one lacks, so these may not be real.", "This is the lowest state found from eight collinear starts. On the structure relaxed from parallel spins, rougher runs with fewer k-points give the states these energies in meV per Ni: parallel, 0; no moments, +5.9. With each relaxed and with the full k-points, the best other state lies 6.0 meV per Ni higher.", "Band gap (optB88-vdW): none, so it is a metal. The density of states at the Fermi level, averaged over about 0.1 eV, is 0.87 per eV per atom. Its spin polarisation is 39%, in favour of the minority spin."]}, "run_times": {"this_calculation": ["VASP, optB88-vdW single point, 11 runs: from 82 s (6 atoms, 392 k-points, light settings) to 84 min (12 atoms, 196 k-points, spin-polarised, light settings) on 16 vCPUs, summing to 2.5 h.", "The learned potential PET-OMat, finite-difference Hessian to precondition DFT's relaxation, 2 runs (6 atoms): 10 to 11 s each on 4 vCPUs (AMD EPYC).", "VASP, optB88-vdW relaxation, 2 runs (6 atoms, 3 steps): 5.4 min (640 k-points) and 6.0 min (288 k-points, spin-polarised) on 16 vCPUs.", "VASP, optB88-vdW single point with band energies (6 atoms, 640 k-points, bands at 136 k-points, spin-polarised): 5.9 min on 16 vCPUs (AMD EPYC).", "Together these used 45 vCPU-hours."]}}